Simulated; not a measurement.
{"formula": "Sr2CuGa3", "space_group": "Fmmm", "property": "magnetic moments under pressure", "method": {"name": "r²SCAN, from cells of slightly less and more volume with the shape and atoms relaxed, at 0 K", "program": "dft", "known_error": "In our tests of r²SCAN on three strongly magnetic metals, the net moment's fall with pressure was within 12% of the measured one in two of them, but three times too small in YFe₂, and in 29 crystals whose d ln m/d ln V was 1 or more, another meta-GGA found no magnetic order in half, and typically differed by a factor of two in the rest."}, "caution": "Some of these results are doubtful; see the notes after them.", "values": {"log_moment_slope_with_log_volume": null, "hydrostatic_bulk_modulus_GPa": 44.1}, "structure": {"cell": {"a": 8.959, "b": 8.747, "c": 15.129}, "sites": [["Sr", "8f", 0.25, 0.25, 0.25], ["Sr", "8g", 0.2415, 0, 0], ["Cu", "8i", 0, 0, 0.1668], ["Ga", "8i", 0, 0, 0.331], ["Ga", "16m", 0, 0.2497, 0.0849]], "relaxed_in": "r²SCAN", "starting_structure": "a calculated one from the Alexandria database"}, "ground_state": {"method": "r²SCAN", "program": "dft", "energy_above_hull_meV_per_atom": 48, "magnetic_order": "antiferromagnetic"}, "notes_on_the_results": {"notes": ["With 2% less and more volume (steps of 0.02 in ln V), and the shape and atoms relaxed, in the same magnetic order, the pressure changes by +0.92 and −0.84 GPa, which is a bulk modulus of 44.1 GPa. Each 1% of volume changes a by 0.66%, b by 0.17% and c by 0.17%.", "The integral of the spin density's size, which is 0.15 μB per atom, changes by +1.15% when squeezed and by −2.31% when stretched. Those make no single slope, as where the spin state changes. The squeezed side alone gives a d ln m/d ln V of −0.58 and the stretched side −1.15, and neither counts as a result.", "The remaining notes are on the crystal's structure and ground state.", "Only some starts reach its moments, and DFT often gives such a metal moments that the real one lacks, so this one's may not be real."]}, "run_times": {"this_property": ["r²SCAN relaxation in a fixed cell, 8 runs (24 atoms, 144 k-points, spin-polarised): from 29 s (1 step) to 2.5 min (4 steps) on 16 vCPUs, summing to 8.9 min."]}}